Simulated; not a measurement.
{"formula": "YZrF7", "space_group": "P2_1", "property": "infrared spectrum", "method": {"name": "r²SCAN, from the harmonic vibrations at Γ and the Born charges", "program": "dft", "known_error": "In our tests of r²SCAN on 200 measured infrared and Raman lines of 41 crystals, half of the frequencies were within 1.6% and nine in ten within 7%, soft ones worst, but no intensity was compared with a measurement."}, "notes": ["By symmetry, the optical modes are 26A + 25B, seen in both Raman and infrared spectra.", "Only a few kinds of bond are examined in naming a mode's motion, so it may also stretch others.", "The lines are at their harmonic, transverse frequencies. Stability away from Γ wasn't calculated. Intensities are areas, averaged over directions and for a mole of the formula as it's written. A relative one has the largest as 100. Brackets give the direction of the field that is absorbed. Only the main shares of the kinetic energy are given.", "The remaining notes are on the crystal's structure and ground state.", "The gap of a halide in r²SCAN is typically 25 to 35% too narrow, by our tests."], "values": {"infrared_active_lines": 51, "strongest_line_cm-1": 499, "its_intensity_km_per_mol": 711, "total_intensity_km_per_mol": 3646, "highest_polar_longitudinal_frequency_cm-1": 638, "lines": [{"frequency_cm-1": 32, "symmetry": "A (∥ b)", "relative_intensity": 0, "raman_active": true, "kinetic_energy": "F 99%"}, {"frequency_cm-1": 34, "symmetry": "B (⊥ b)", "relative_intensity": 0, "raman_active": true, "kinetic_energy": "F 97%"}, {"frequency_cm-1": 55, "symmetry": "A (∥ b)", "relative_intensity": 0, "raman_active": true, "kinetic_energy": "F 93%"}, {"frequency_cm-1": 62, "symmetry": "A (∥ b)", "relative_intensity": 0, "raman_active": true, "kinetic_energy": "F 45%, Zr 32%, Y 23%"}, {"frequency_cm-1": 78, "symmetry": "B (⊥ b)", "relative_intensity": 0, "raman_active": true, "kinetic_energy": "F 70%, Zr 23%"}, {"frequency_cm-1": 88, "symmetry": "B (⊥ b)", "relative_intensity": 0, "raman_active": true, "kinetic_energy": "F 94%"}, {"frequency_cm-1": 120, "symmetry": "A (∥ b)", "relative_intensity": 0, "raman_active": true, "kinetic_energy": "F 75%"}, {"frequency_cm-1": 122, "symmetry": "A (∥ b)", "relative_intensity": 0, "raman_active": true, "kinetic_energy": "F 80%"}, {"frequency_cm-1": 133, "symmetry": "B (⊥ b)", "relative_intensity": 2, "raman_active": true, "kinetic_energy": "F 92%"}, {"frequency_cm-1": 141, "symmetry": "A (∥ b)", "relative_intensity": 4, "raman_active": true, "kinetic_energy": "F 64%, Zr 24%"}, {"frequency_cm-1": 145, "symmetry": "A (∥ b)", "relative_intensity": 1, "raman_active": true, "kinetic_energy": "F 86%"}, {"frequency_cm-1": 150, "symmetry": "B (⊥ b)", "relative_intensity": 0, "raman_active": true, "kinetic_energy": "F 70%, Y 16%"}, {"frequency_cm-1": 155, "symmetry": "B (⊥ b)", "relative_intensity": 4, "raman_active": true, "kinetic_energy": "F 85%"}, {"frequency_cm-1": 159, "symmetry": "A (∥ b)", "relative_intensity": 0, "raman_active": true, "kinetic_energy": "F 80%"}, {"frequency_cm-1": 162, "symmetry": "B (⊥ b)", "relative_intensity": 2, "raman_active": true, "kinetic_energy": "F 83%"}, {"frequency_cm-1": 171, "symmetry": "B (⊥ b)", "relative_intensity": 22, "raman_active": true, "kinetic_energy": "F 83%"}, {"frequency_cm-1": 173, "symmetry": "A (∥ b)", "relative_intensity": 1, "raman_active": true, "kinetic_energy": "F 89%"}, {"frequency_cm-1": 180, "symmetry": "A (∥ b)", "relative_intensity": 26, "raman_active": true, "kinetic_energy": "F 61%, Y 35%"}, {"frequency_cm-1": 184, "symmetry": "A (∥ b)", "relative_intensity": 7, "raman_active": true, "kinetic_energy": "F 82%"}, {"frequency_cm-1": 187, "symmetry": "B (⊥ b)", "relative_intensity": 13, "raman_active": true, "kinetic_energy": "F 63%, Y 33%"}, {"frequency_cm-1": 188, "symmetry": "B (⊥ b)", "relative_intensity": 29, "raman_active": true, "kinetic_energy": "F 71%, Y 20%"}, {"frequency_cm-1": 190, "symmetry": "A (∥ b)", "relative_intensity": 1, "raman_active": true, "kinetic_energy": "F 85%"}, {"frequency_cm-1": 200, "symmetry": "A (∥ b)", "relative_intensity": 6, "raman_active": true, "kinetic_energy": "F 75%, Y 23%"}, {"frequency_cm-1": 207, "symmetry": "B (⊥ b)", "relative_intensity": 21, "raman_active": true, "kinetic_energy": "F 70%, Y 28%"}, {"frequency_cm-1": 214, "symmetry": "B (⊥ b)", "relative_intensity": 4, "raman_active": true, "kinetic_energy": "F 90%"}, {"frequency_cm-1": 229, "symmetry": "A (∥ b)", "relative_intensity": 0, "raman_active": true, "kinetic_energy": "F 82%"}, {"frequency_cm-1": 229, "symmetry": "B (⊥ b)", "relative_intensity": 7, "raman_active": true, "kinetic_energy": "F 70%, Zr 26%"}, {"frequency_cm-1": 246, "symmetry": "A (∥ b)", "relative_intensity": 0, "raman_active": true, "kinetic_energy": "F 54%, Zr 30%, Y 16%"}, {"frequency_cm-1": 252, "symmetry": "B (⊥ b)", "relative_intensity": 2, "raman_active": true, "kinetic_energy": "F 77%"}, {"frequency_cm-1": 265, "symmetry": "B (⊥ b)", "relative_intensity": 0, "raman_active": true, "kinetic_energy": "F 79%"}, {"frequency_cm-1": 266, "symmetry": "A (∥ b)", "relative_intensity": 0, "raman_active": true, "kinetic_energy": "F 88%"}, {"frequency_cm-1": 270, "symmetry": "B (⊥ b)", "relative_intensity": 4, "raman_active": true, "kinetic_energy": "F 52%, Y 28%, Zr 20%"}, {"frequency_cm-1": 286, "symmetry": "A (∥ b)", "relative_intensity": 0, "raman_active": true, "kinetic_energy": "F 51%, Y 34%"}, {"frequency_cm-1": 289, "symmetry": "B (⊥ b)", "relative_intensity": 0, "raman_active": true, "kinetic_energy": "F 48%, Y 38%"}, {"frequency_cm-1": 291, "symmetry": "A (∥ b)", "relative_intensity": 0, "raman_active": true, "kinetic_energy": "F 96%"}, {"frequency_cm-1": 308, "symmetry": "A (∥ b)", "relative_intensity": 0, "raman_active": true, "kinetic_energy": "F 58%, Y 35%"}, {"frequency_cm-1": 316, "symmetry": "B (⊥ b)", "relative_intensity": 0, "raman_active": true, "kinetic_energy": "F 99%"}, {"frequency_cm-1": 422, "symmetry": "A (∥ b)", "relative_intensity": 11, "raman_active": true, "kinetic_energy": "F 92%"}, {"frequency_cm-1": 450, "symmetry": "B (⊥ b)", "relative_intensity": 5, "raman_active": true, "kinetic_energy": "F 92%"}, {"frequency_cm-1": 461, "symmetry": "A (∥ b)", "relative_intensity": 7, "raman_active": true, "kinetic_energy": "F 97%", "motion": "stretches Zr–F"}, {"frequency_cm-1": 472, "symmetry": "A (∥ b)", "relative_intensity": 66, "raman_active": true, "kinetic_energy": "F 85%", "motion": "stretches Zr–F"}, {"frequency_cm-1": 472, "symmetry": "B (⊥ b)", "relative_intensity": 10, "raman_active": true, "kinetic_energy": "F 88%", "motion": "stretches Zr–F"}, {"frequency_cm-1": 475, "symmetry": "B (⊥ b)", "relative_intensity": 40, "raman_active": true, "kinetic_energy": "F 88%", "motion": "stretches Zr–F"}, {"frequency_cm-1": 477, "symmetry": "A (∥ b)", "relative_intensity": 16, "raman_active": true, "kinetic_energy": "F 93%", "motion": "stretches Zr–F"}, {"frequency_cm-1": 485, "symmetry": "B (⊥ b)", "relative_intensity": 71, "raman_active": true, "kinetic_energy": "F 79%, Zr 20%", "motion": "stretches Zr–F"}, {"frequency_cm-1": 490, "symmetry": "A (∥ b)", "relative_intensity": 25, "raman_active": true, "kinetic_energy": "F 78%, Zr 22%", "motion": "stretches Zr–F"}, {"frequency_cm-1": 499, "symmetry": "B (⊥ b)", "relative_intensity": 100, "raman_active": true, "kinetic_energy": "F 77%, Zr 23%", "motion": "stretches Zr–F"}, {"frequency_cm-1": 514, "symmetry": "A (∥ b)", "relative_intensity": 0, "raman_active": true, "kinetic_energy": "F 69%, Zr 29%", "motion": "stretches Zr–F"}, {"frequency_cm-1": 584, "symmetry": "B (⊥ b)", "relative_intensity": 0, "raman_active": true, "kinetic_energy": "F 98%", "motion": "stretches Zr–F"}, {"frequency_cm-1": 617, "symmetry": "B (⊥ b)", "relative_intensity": 0, "raman_active": true, "kinetic_energy": "F 100%", "motion": "stretches Zr–F"}, {"frequency_cm-1": 636, "symmetry": "A (∥ b)", "relative_intensity": 0, "raman_active": true, "kinetic_energy": "F 99%", "motion": "stretches Zr–F"}]}, "structure": {"cell": {"a": 6.038, "b": 5.767, "c": 8.218, "beta": 103.09}, "sites": [["Y", "2a", 0.1521, 0, 0.1869], ["Zr", "2a", 0.316, 0.9925, 0.7258], ["F", "2a", 0.0378, 0.2933, 0.0179], ["F", "2a", 0.0686, 0.2314, 0.7087], ["F", "2a", 0.1004, 0.721, 0.7095], ["F", "2a", 0.2657, -0.0017, 0.4759], ["F", "2a", 0.3626, 0.9909, 0.9755], ["F", "2a", 0.4375, 0.2535, 0.265], ["F", "2a", 0.4311, 0.7294, 0.2541]], "relaxed_in": "r²SCAN", "starting_structure": "a calculated one from the Materials Project"}, "ground_state": {"method": "r²SCAN", "program": "dft", "energy_above_hull_meV_per_atom": 19, "magnetic_order": "none"}, "notes_on_the_results": {"notes": ["The Born charges, as means over directions and each element's atoms, are 4.01 for Y, 4.73 for Zr and −1.25 for F. A line's dipole needn't follow from the mean Born charges, since their principal values run from −2.61 to −0.61 for F.", "The remaining notes are on the crystal's structure and ground state.", "Another structure of this formula, one built by analogy in space group P2_1/c, lies 5 meV per atom below the crystal."]}, "run_times": {"this_property": ["r²SCAN DFPT Γ-point phonons, permittivity and Born charges with their ground state (18 atoms, 36 k-points, further k-points of its own for the field's response): 43 s on 16 vCPUs (AMD EPYC)."]}}